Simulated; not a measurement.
{"formula": "GdAt2Br", "space_group": "C2/m", "property": "band gap", "method": {"name": "HSE06, without phonons or spin–orbit coupling, but for the values that name the coupling", "program": "dft", "known_error": "We have no test against measurement on compounds of At, and in our tests on ten ionic halides to which it gave 4 to 6 eV, HSE06 was 1.1 to 2.6 eV narrower than the measured band gap."}, "notes": ["That is with the moments along c, and is only an estimate, since a magnet's band edges may be other states in the two methods.", "Coordinates of k are in the reciprocal axes of the conventional cell.", "The remaining notes are on the crystal's structure and ground state.", "Nearly all the compounds of At from which the hull is built are copies of like elements' compounds, so a missing competing phase is likelier than usual.", "Spin–orbit coupling, left out unless a result names it, is strong in At. In our r²SCAN tests it raised four astatides' formation energies by 0.2 eV per At atom, lowered KAtF₄'s by as much, and narrowed the astatides' gaps by up to 0.9 eV.", "r²SCAN+rVV10 can choose the wrong magnetic order, or give one to a crystal that really has none."], "structure": {"cell": {"a": 7.646, "b": 12.847, "c": 7.488, "beta": 108.87}, "sites": [["Gd", "4g", 0, 0.1621, 0], ["At", "8j", 0.2513, 0.1659, 0.7414], ["Br", "4i", 0.2104, 0, 0.2271]], "relaxed_in": "r²SCAN+rVV10", "starting_structure": "a guess, made by putting other elements into another crystal's structure, with its cell estimated from like compounds, by learned potentials and a fit to DFT's volumes"}, "values": {"band_gap_eV": 3.09, "gap_type": "indirect", "valence_top_at": "zone-boundary point k = (0, 1, 0)", "conduction_bottom_at": "zone-boundary point k = (0.5, 0.5, −0.5)", "least_direct_gap_eV": 3.16, "least_direct_gap_at": "zone-boundary point k = (0, 1, 0)", "band_gap_with_spin_orbit_eV": 2.49}, "ground_state": {"method": "r²SCAN+rVV10", "program": "dft", "energy_above_hull_meV_per_atom": 24, "band_gap_eV": 2.07, "band_gap_with_spin_orbit_eV": 1.47, "magnetic_order": "antiferromagnetic"}, "notes_on_the_results": {"notes": ["The gap with spin–orbit coupling is HSE06's, less the 0.60 eV that the coupling takes from the gap in r²SCAN+rVV10 on this structure."]}, "run_times": {"this_property": ["HSE06 single point with band energies (8 atoms, 3×3×3 k-mesh, bands at 7 k-points, spin-polarised): 3.0 min on 16 vCPUs (Intel Xeon)."]}}